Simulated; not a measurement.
{"property": "binding of a point defect to a dislocation", "host": "GaSb", "host_structure": "zinc-blende", "dislocation": "30° Shockley partial", "burgers_vector": "1/6⟨112⟩, 2.50 Å long", "line": "⟨110⟩", "glide_plane": "{111}", "core": "Sb core", "form": "glide set, with its core atoms paired along the line", "defect": "Ni in place of Ga", "series": ["Substitutes for Ga, and its vacancy, at the 30° Shockley partial (Sb core) in GaSb, by defect", "Ni in place of Ga at the dislocations of GaSb, by dislocation"], "definition": "The defect's energy in the perfect crystal less that at its best place found at the core, each over the same cell without it, so that a positive value means attraction. The defect is defined by the atoms added and removed, and may take any shape. The main value has the Fermi level at the middle of each method's own gap, and on each side the charge that HSE06 makes stable there, among those found. The cores' own bands keep their filling.", "cell": "A periodic cell of 576 atoms, 17.3 Å long along the line, has two straight dislocations of opposite sign, joined by a ribbon of intrinsic stacking fault. Each lies 21 Å from the nearest other, and the cell was strained to cancel its mean stress, except along the line. The two cores are chemically unlike, and can carry opposite charges, which shifts each one's electrostatic potential. One dislocation takes the defect.", "method": "Plane-wave PAW DFT in our DFT code, at 0 K, with no vibrations or spin–orbit coupling. Every run has a cutoff of 330 eV (the middle of its fade, and below the program's default for many elements), with our DFT code's larger frozen core for Sb, and Gaussian smearing of 0.01 eV. r²SCAN relaxed the structures, at its own lattice. The values in HSE06 and a dielectric-dependent r²SCAN hybrid (6.4% exact exchange, which is 1/ε∞ in r²SCAN) are single points on those. Each supercell's energy follows our DFT code's search for lower electronic states, magnetic ones included. The exceptions are these runs, which lacked the memory for it, and began from r²SCAN's moments, or had no spin where it had none: HSE06 in the perfect crystal, at the charge 0. Of those, each open shell was also run with its total moment 2 μB higher, and where possible lower, and takes the lowest energy. The reference is a perfect supercell of 576 atoms with the same length along the line. Forces are under 0.02 eV/Å, at the k-point (¼, ¼, ¼). Charged cells have Kumagai and Oba's correction, with r²SCAN's static permittivity (a mean of 16.8), and the two cells are aligned by the potential at the atoms farthest from the cores. A charge counts only where our own test finds its carriers bound to the defect, and not spread through the cell or along a core. A carrier that only a hybrid's own relaxation would trap is missed.", "search": "At the core the learned potential PET-OMat made 68 relaxations, from unlike sites and from random leaps. At each charge of the main search another learned potential relaxed 48 starts. DFT relaxed 12 structures: the lowest of those and some sites picked for their strain or bonding, and at other charges its own lowest and some with a bond opened. The perfect crystal was searched likewise, with 7 in DFT.", "known_errors": "This kind of calculation missed its small check against measurements. In Si, r²SCAN binds neutral O 44% and neutral B 90% more strongly than measured, and neutral Au 53% more weakly, though measurements average over sites. A weaker check of sites, mostly against images of nitride alloys, passed with 9 of 10: in eight cases in GaN, AlN and diamond (four from one experiment) r²SCAN puts the solute on the observed side of the core, as its size alone would, and in GaN it picks the dislocation that gathers more Al, but not the one that gathers more Mg. Binding energies in other hosts, and the charge levels, are unchecked. In 15 repeats, a cell with 1.8 times the atoms changed r²SCAN's binding by 0.025 eV (3%) on average, and by up to 0.08 eV (20%) for a charged dopant in GaAs. In 5, a longer line changed it by 0.016 eV (1%) on average. In 29 random cases, two searches from different seeds, one twice as wide and neither with exchanges of atoms, gave main values within 0.05 eV in 25. For a vacancy and an interstitial in SiC they differed by 0.6 and 0.7 eV (19 and 66%). In 6 cases the energy at some charge differed by over 0.1 eV, so the other charges and the levels are less sure. On 67 bindings in 14 semiconductors, r²SCAN in VASP differed by 0.024 eV (2%) on average, and at most by 0.18 eV (43%), for Cu in InP. That leaves out five in which VASP ended in another spin state, and those in which it gave no value. In 58 tests of r²SCAN, PBEsol and RPBE on small cells, these settings gave forces within 0.5% of those at 600 eV with the default cores.", "doubts": ["A charged defect's binding here includes the electrostatic potential of a charged line, which depends on the distance to the other core, and in a real crystal on its screening.", "Some of these results are doubtful; see the notes after them."], "charge": {"at_the_core": -2, "in_the_perfect_crystal": -1}, "binding_energy_eV": {"r²SCAN": 0.44, "HSE06": 0.51, "dielectric-dependent r²SCAN hybrid": 0.43}, "agreement": "All find attraction. They span 0.08 eV, or 17% of their mean size.", "by_charge": {"+1": {"r²SCAN at the core": "leaves holes in a band", "r²SCAN in the perfect crystal": "2 Ga + 3 Sb at 2.43–2.53 Å, 0.0 μB, and metastable, as freeing carriers to a band gains 1.77 eV"}, "0": {"r²SCAN at the core": "leaves holes in a band", "r²SCAN in the perfect crystal": "4 Sb at 2.50–2.51 Å, 3.0 μB"}, "−1": {"r²SCAN at the core": "4 Sb at 2.49–2.50 Å, 0.0 μB", "r²SCAN in the perfect crystal": "4 Sb at 2.51–2.52 Å, 2.0 μB", "binding_eV": {"r²SCAN": 0.65, "HSE06": 0.51}}, "−2": {"r²SCAN at the core": "4 Sb at 2.49–2.51 Å, 1.0 μB", "r²SCAN in the perfect crystal": "4 Sb at 2.47–2.50 Å, 1.0 μB, and metastable, as freeing carriers to a band gains 0.07 eV"}}, "charge_levels": {"about": "Transitions between the charges that count, in eV above the perfect crystal's valence edge, so with no shallow, hydrogen-like ones. HSE06 has only the charges that r²SCAN makes stable, or nearly so, in or near its gap, at the core or in the crystal. The core's are given only within the window in which the clean core stays neutral, as judged by the clean array's bands and by opening a bond to trap two carriers.", "r²SCAN": {"crystal's_gap": 0.42, "in_the_perfect_crystal": {"0/−1": 0.09}, "window": [0.09, 0.36], "at_the_core": "none found", "binding_eV_with_the_Fermi_level_at_the_window's_ends": [0.65, 0.65]}, "HSE06": {"crystal's_gap": 0.78, "in_the_perfect_crystal": {"−1/−2": 0.57}, "window": [0.1, 0.65], "at_the_core": {"−1/−2": 0.39}, "binding_eV_with_the_Fermi_level_at_the_window's_ends": [0.51, 0.7]}}, "structures_in_r²SCAN": {"about": "Of the main states. Atoms are given in Å from the guest, with z along the line, and at the core y normal to {111}. The crystal's nearest neighbours are 2.66 Å apart. A Löwdin charge depends on its basis, and suits only a comparison of the two places.", "clean_core": {"period_ang": 8.67, "in_8.67_ang_of_line": {"rings_of_3_4_5_or_7_atoms": {"5": 3}, "atoms_without_their_four_usual_neighbours": {"Sb bonded to 3 Ga and 1 Sb": 2}}, "shortest_and_longest_bonds_ang": {"Ga–Sb": [2.61, 2.76], "Sb–Sb": [2.93, 2.93]}, "least_and_greatest_bond_angle_deg": [92, 123]}, "at_the_core": {"ang_from_the_core's_middle": 2.1, "side": "level with its middle", "clean_site's_Voronoi_volume_percent_over_the_crystal's": 7.4, "clean_site's_neighbours": {"Sb": 4}, "electron's_potential_energy_at_the_clean_site_over_the_far_atoms'_eV": -0.22, "nearest_atoms": "4 Sb at 2.49–2.51 Å", "ang_off_its_site": 0.05, "host_atoms_that_moved_over_0.3_bonds": 0, "Lowdin_charge_e": 0.49, "moment_added_to_the_cell_muB": 1.0, "guest's_Hirshfeld_moment_muB": 0.59, "charge_correction_eV": 0.16, "atoms": ["Ni 0.00 0.00 0.00", "Sb -2.11 -0.89 0.98", "Sb 1.21 -0.75 -2.06", "Sb 1.36 -0.88 1.90", "Sb -0.29 2.42 -0.62", "Ga -1.54 3.48 1.42", "Ga 0.22 0.00 4.11", "Ga 2.17 3.50 -0.50", "Ga -2.21 -3.49 0.41", "Ga 1.47 -3.39 -2.10", "Ga 3.81 0.02 1.95", "Ga 3.71 0.04 -2.37", "Ga 1.51 -3.49 2.25", "Ga 0.26 0.05 -4.42", "Sb -0.20 2.62 3.70", "Ga -4.54 0.05 0.77", "Sb -2.19 -1.05 3.92", "Ga -1.51 3.50 -2.78", "Sb 3.58 2.67 1.69"]}, "in_the_perfect_crystal": {"nearest_atoms": "4 Sb at 2.51–2.52 Å", "ang_off_its_site": 0.1, "host_atoms_that_moved_over_0.3_bonds": 0, "Lowdin_charge_e": 0.64, "moment_added_to_the_cell_muB": 2.0, "guest's_Hirshfeld_moment_muB": 1.07, "charge_correction_eV": 0.04, "atoms": ["Ni 0.00 0.00 0.00", "Sb 1.19 -0.84 2.04", "Sb -2.39 -0.77 -0.14", "Sb -0.07 2.51 -0.14", "Sb 1.09 -0.77 -2.13", "Ga 0.00 0.00 4.24", "Ga -3.74 0.02 2.02", "Ga -1.26 3.53 2.02", "Ga 1.23 -3.48 2.12", "Ga 3.69 0.00 2.12", "Ga -2.53 -3.43 -0.09", "Ga 2.39 3.52 -0.09", "Ga 3.63 0.01 -2.23", "Ga 1.20 -3.43 -2.24", "Ga -0.02 0.02 -4.39", "Ga -1.28 3.56 -2.23", "Ga -3.78 0.02 -2.23"]}}, "notes_on_the_results": {"doubts": ["Our DFT code warned of gap_may_close in HSE06 and the dielectric-dependent r²SCAN hybrid."]}, "run_times": ["r²SCAN relaxation of the host alone in the dipole's cell, with a search for lower electronic states, in our DFT code (576 atoms): 65 s on one H100.", "a search of a defect's sites and shapes, with the learned potential PET-OMat, 2 runs (576 atoms): 227 to 232 s each on 16 vCPUs (AMD EPYC).", "r²SCAN relaxation of the defect in the dipole's cell, with a search for lower electronic states, in our DFT code, 12 runs (576 atoms): 115 to 209 s each on one H100.", "relaxations with a learned potential, and not DFT, 8 runs (576 atoms): 4 to 8 s each on one shared H100.", "HSE06 single point of the defect in the dipole's cell, with a search for lower electronic states, in our DFT code, 3 runs (576 atoms): 320 to 650 s each on one H100.", "HSE06 single point of the host alone in the dipole's cell, with a search for lower electronic states, in our DFT code (576 atoms): 136 s on one H100.", "r²SCAN relaxation of carriers that the clean core traps, in the dipole's cell, with a search for lower electronic states, in our DFT code, 2 runs (576 atoms): 65 to 72 s each on one H100.", "HSE06 single point of carriers that the clean core traps, in the dipole's cell, with a search for lower electronic states, in our DFT code (576 atoms): 144 s on one H100.", "dielectric-dependent r²SCAN hybrid single point of the defect in the dipole's cell, with a search for lower electronic states, in our DFT code (576 atoms): 295 s on one H100.", "dielectric-dependent r²SCAN hybrid single point of the host alone in the dipole's cell, with a search for lower electronic states, in our DFT code (576 atoms): 178 s on one H100.", "r²SCAN relaxation of the host alone in the perfect supercell, with a search for lower electronic states, in our DFT code (576 atoms): 57 s on one H100.", "r²SCAN relaxation of the defect in the perfect supercell, with a search for lower electronic states, in our DFT code, 7 runs (576 atoms): 122 to 318 s each on one H100.", "HSE06 single point of the defect in the perfect supercell, with a search for lower electronic states, in our DFT code, which lacked memory, which ended unfinished: 4,868 s on 32 vCPUs (AMD EPYC).", "HSE06 single point of the defect in the perfect supercell, with no search for lower electronic states, in our DFT code (576 atoms): 213 s on one H100.", "HSE06 single point of the defect in the perfect supercell, at another total spin and with no search for lower electronic states, in our DFT code, 2 runs (576 atoms): 249 to 317 s each on one H100.", "HSE06 single point of the host alone in the perfect supercell, with a search for lower electronic states, in our DFT code (576 atoms): 136 s on one H100.", "HSE06 single point of the defect in the perfect supercell, with a search for lower electronic states, in our DFT code, 2 runs (576 atoms): 386 to 465 s each on one H100.", "dielectric-dependent r²SCAN hybrid single point of the defect in the perfect supercell, with a search for lower electronic states, in our DFT code (576 atoms): 424 s on one H100.", "dielectric-dependent r²SCAN hybrid single point of the host alone in the perfect supercell, with a search for lower electronic states, in our DFT code (576 atoms): 161 s on one H100."]}